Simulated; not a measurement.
{"formula": "Al2TeSe2", "space_group": "I4_1md", "property": "surface energy and band edges", "of": {"face": "(1 0 1)", "terminations": ["Se, with Te at 0.76 Å and 2 Al at 1.65 Å beneath it as cut", "Te, with Al at 0.78 Å beneath it as cut"]}, "method": {"name": "r²SCAN+rVV10 on a slab, with HSE06 for the band edges that are marked so", "program": "dft", "known_error": "We haven't tested such a face's values against measurement."}, "notes": ["The cut breaks 2.1 Al–Se (2.41 Å) and 2.1 Al–Te (2.57 Å) bonds per nm², for the two new faces together.", "The slab's two sides differ, so its energy and stress are their means, and any pair of numbers is in the order of the terminations.", "The slab is bare and stoichiometric. A learned potential (PET-OMat) chose its cut and starting positions, from which r²SCAN+rVV10 relaxed it, with its middle held. A reconstruction may have been missed.", "The remaining notes are on the crystal's structure and ground state.", "The gap in r²SCAN+rVV10 is typically 20 to 30% too narrow, by our tests.", "With spin–orbit coupling a gap in r²SCAN+rVV10 is usually too narrow, so it needn't be nearer the real one than the gap without."], "caution": "Some of these results are doubtful; see the notes after them.", "values": {"mean_surface_energy_J_per_m2": 0.78, "ionisation_energy_eV": null, "electron_affinity_eV": null, "mean_tensile_surface_stress_averaged_over_directions_N_per_m": -0.1, "outer_atoms_move_out_from_slab_middle_A": [{"Se": 0.23}, {"Te": -0.05}]}, "structure": {"cell": {"a": 7.27, "c": 10.669}, "sites": [["Al", "8b", 0, 0.2213, 0], ["Te", "4a", 0, 0, 0.6017], ["Se", "8b", 0, 0.25, 0.2249]], "relaxed_in": "r²SCAN+rVV10", "starting_structure": "a calculated one, made by putting other elements into a structure from the Materials Project or the Crystallography Open Database and relaxing it with the learned potential PET-OMat", "slab": {"atoms": 40, "thickness_A": 24.0, "surface_cell": {"a": 7.27, "b": 7.41, "gamma": 119.4}}}, "ground_state": {"method": "r²SCAN+rVV10", "program": "dft", "energy_above_hull_meV_per_atom": 0, "magnetic_order": "none"}, "notes_on_the_results": {"notes": ["Once relaxed, the slab seems to have an electric field inside, which tilts its levels from one face to the other. So its levels are unreliable, and aren't given as values.", "The slab has a gap of at most 0.2 eV, because its faces have states of their own or charge passes between them. Moments or a larger reconstruction could widen the gap and lower the energy.", "The values leave out spin–orbit coupling, which takes the crystal's gap from 2.89 to 2.77 eV, and can move both band edges.", "Another cut of this face gives 0.66 J/m², as the mean of its two sides.", "Another cut of this face, which the learned potential puts about as low or lower, wasn't calculated to the end or failed a check."]}, "run_times": {"this_property": ["The learned potential PET-OMat, first guess at the structure, which DFT may not use (10 atoms): 13 s on 4 vCPUs (AMD EPYC).", "The learned potential PET-OMat, screening and relaxations of candidate slabs, 3 runs (at most 128 atoms): from 88 s (1 face) to 6.8 min (12 faces) on 16 vCPUs (AMD EPYC), summing to 11 min.", "r²SCAN+rVV10 relaxation in a fixed cell, 2 runs (9 k-points, cell with vacuum): 5 s (30 atoms, 7 steps) and 5 s (40 atoms, 6 steps) on one H100 GPU.", "r²SCAN+rVV10 relaxation in a fixed cell, 8 runs (cell with vacuum): from 20 s (30 atoms, 9 k-points, 8 steps) to 10 min (80 atoms, 15 k-points, 12 steps) on 16 vCPUs, summing to 19 min.", "r²SCAN+rVV10 single point, 6 runs: from 11 s (10 atoms, 36 k-points) to 53 s (30 atoms, 9 k-points, cell with vacuum) on 4 vCPUs (Intel Xeon), summing to 2.5 min.", "r²SCAN+rVV10 single point, 16 runs: from 9 s (30 atoms, 6 k-points, cell with vacuum) to 6.5 min (80 atoms, 40 k-points, cell with vacuum) on 16 vCPUs, summing to 26 min.", "r²SCAN+rVV10 single point (20 atoms, 440 k-points): 7 s on one H100 GPU.", "r²SCAN+rVV10 single point with band energies, 4 runs (cell with vacuum): from 29 s (40 atoms, 9 k-points, bands at 20 k-points) to 3.6 min (80 atoms, 40 k-points, bands at 17 k-points) on 16 vCPUs (AMD EPYC), summing to 5.7 min.", "r²SCAN+rVV10 single point with band energies, 2 runs (10 atoms, bands at 1 k-point): 5 s (75 k-points) and 5 s (3×3×3 k-mesh) on 4 vCPUs (AMD EPYC 9R45).", "HSE06 single point with band energies (10 atoms, 75 k-points, bands at 2 k-points): 18 s on 16 vCPUs (AMD EPYC).", "HSE06 single point, 3 runs (cell with vacuum): from 27 s (30 atoms, 4 k-points) to 9.1 min (60 atoms, 6 k-points) on 16 vCPUs, summing to 11 min.", "Together these used 19 vCPU-hours and 17 s of an H100.", "These runs were for 5 cuts of its faces together."]}}